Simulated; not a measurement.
{"formula": "CdSnP2", "space_group": "I-42d", "property": "relaxed structure and ground state", "method": {"name": "OFR2", "program": "VASP 6.6.1", "in_general": "The crystal is relaxed with density functional theory in VASP, a plane-wave PAW code, using OFR2, a meta-GGA functional that takes the density's Laplacian in place of the orbitals' kinetic energy, with spin. DFT starts from a learned potential's guess (PET-MAD or PET-OMat) where that lies near the starting structure, and from the starting structure too where the guess goes far. A few collinear magnetic orders are tried wherever a moment survives, and the relaxation keeps the starting symmetry unless such an order lowers it. All this is at 0 K, for perfectly ordered crystals, without zero-point energy, spin–orbit coupling, a Hubbard U or long-range dispersion forces. VASP gives the energies, forces and stresses, and our own optimiser moves the atoms and the cell, with the stress corrected for the finite cutoff. In our tests 14 of 17 magnets with up to four atoms gave a result, for 4 to 38 core-hours each, and most larger ones hadn't after three hours on 16 CPUs. Its stress missed its energy's slope by enough to move the volumes of elemental H, Mn and Fe by 4 to 5%, and its forces on Zr were noisy by up to 0.08 eV/Å. Two elements that it doesn't take here converged in it to energies that seem too low by over 0.1 eV per atom, and a compound could do the same.", "caveats": ["In our tests this functional took one or more elements, which it isn't run on, to energies that seem too low by over 0.1 eV per atom. A compound could do the same."]}, "values": {"volume_Å3_per_atom": 25.18, "density_g_per_cm3": 4.83, "formation_energy_eV_per_atom": -0.145, "band_gap_eV": 0.5, "least_direct_gap_eV": 0.5, "magnetic_order": "none"}, "structure": {"cell": {"a": 5.904, "c": 11.562}, "sites": [["Cd", "4a", 0, 0, 0], ["Sn", "4b", 0, 0, 0.5], ["P", "8d", 0.2557, 0.25, 0.125]], "relaxed_in": "OFR2", "starting_structure": "a calculated one from the Materials Project", "before_relaxation": {"space_group": "I-42d", "cell": {"a": 5.931, "c": 11.618}, "sites": [["Cd", "4a", 0, 0, 0], ["Sn", "4b", 0, 0, 0.5], ["P", "8d", 0.2582, 0.25, 0.125]]}}, "notes_on_the_results": {"notes": ["Relaxed CdSnP₂: space group I-42d, 8 atoms in the primitive cell, 25.18 Å³ per atom, 4.83 g/cm³", "Neighbours: Cd has 4 P at 2.56 Å [CdP₄ tetrahedron]. Sn has 4 P at 2.52 Å [SnP₄ tetrahedron]. P has 2 Sn at 2.52 Å and 2 Cd at 2.56 Å.", "Formation energy: −0.145 eV per atom, from hcp Cd (space group P6_3/mmc), grey Sn (space group Fd-3m) and black P (space group Cmce; measured enthalpies usually start from red P or else from white P, which lies higher).", "Magnetism: no moments survive from a start with parallel spins.", "Band gap (OFR2): 0.50 eV, direct, at Γ."]}, "run_times": {"this_calculation": ["VASP, OFR2 single point, 3 runs (8 atoms): from 1.9 min (5×5×5 k-mesh) to 2.1 min (128 k-points) on 4 vCPUs (AMD EPYC), summing to 5.9 min.", "The learned potential PET-OMat, finite-difference Hessian to precondition DFT's relaxation (8 atoms): 9 s on 4 vCPUs (AMD EPYC).", "VASP, OFR2 relaxation (8 atoms, 75 k-points, 3 steps): 2.4 min on 16 vCPUs (AMD EPYC).", "VASP, OFR2 single point with band energies (8 atoms, 5×5×5 k-mesh, bands at 73 k-points): 2.4 min on 16 vCPUs (AMD EPYC).", "Together these used 1.7 vCPU-hours."]}}